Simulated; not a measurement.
{"formula": "MnF2", "space_group": "Pa-3", "property": "effective masses", "method": {"name": "r²SCAN+U without spin–orbit coupling or phonons, as the bare bands' conductivity masses, averaged over each edge's carriers at 300 K", "program": "The DFT code and BoltzTraP2 26.3.1"}, "notes": ["The distance to the next band is the least at one k-point, among the states within 0.1 eV of the edge.", "The masses are averaged over magnetic domains.", "The moments are held in their order, which a real crystal may have lost at 300 K. Another order, even of nearly the same energy, can halve or double a heavy mass.", "These masses can depend strongly on the U, and with the same U two codes differed by a quarter in one of our tests. Real carriers in such a crystal may hop as small polarons, which are left out.", "The remaining notes are on the crystal's structure and ground state.", "In our tests on five chlorides and bromides, the gap in r²SCAN with a U was up to 1.5 eV too narrow. We have tested no fluoride, whose gap may be several eV too narrow.", "r²SCAN+U can choose the wrong magnetic order, or give one to a crystal that really has none."], "caution": "Some of these results are doubtful; see the notes after them.", "values": {"electron_mass_mₑ": 0.51, "electron_density_of_states_mass_mₑ": 0.51, "effective_density_of_conduction_states_at_300_K_per_cm3": 9.1e+18, "conduction_bottom_at": "Γ", "distance_to_the_next_conduction_band_of_its_spin_eV": 1.7, "hole_mass_mₑ": 3.1, "hole_density_of_states_mass_mₑ": 4.7, "effective_density_of_valence_states_at_300_K_per_cm3": 2.5e+20, "valence_top_at": "X", "distance_to_the_next_valence_band_of_its_spin_eV": 0.19}, "structure": {"cell": {"a": 5.245}, "sites": [["Mn", "4a", 0, 0, 0], ["F", "8c", 0.3363, 0.3363, 0.3363]], "relaxed_in": "r²SCAN+U (U = 1.7 eV on Mn)", "starting_structure": "a calculated one from the Alexandria database"}, "ground_state": {"method": "r²SCAN+U", "program": "dft", "energy_above_hull_meV_per_atom": 8, "magnetic_order": "antiferromagnetic"}, "notes_on_the_results": {"notes": ["The remaining notes are on the crystal's structure and ground state.", "The crystal lies 8 meV per atom above another structure of this formula, a measured one (COD 9007535) in space group P4_2/mnm."], "on_the_method": {"known_error": "We have no test on magnets or on bands as narrow as its holes', whose masses depend strongly on the functional and the U, and whose real carriers often hop as small polarons."}}, "run_times": {"this_property": ["r²SCAN+U single point with band energies, 5 runs (12 atoms, 250 k-points, spin-polarised): from 12 s (bands at 134 k-points) to 23 s (bands at 320 k-points) on 16 vCPUs (AMD EPYC), summing to 95 s.", "BoltzTraP2, band interpolation and Boltzmann transport (12 atoms, 6 bands, 586 irreducible k-points): 9 s on 4 vCPUs (AMD EPYC).", "Together these used 26 vCPU-minutes."]}}